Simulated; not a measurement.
{"formula": "Ni5GeO4(BO3)2", "space_group": "Pmc2_1", "property": "relaxed structure and formation energy", "method": {"name": "r²SCAN+U (U = 2.4 eV on Ni)", "program": "dft", "known_error": "On oxides and halides with a U in our tests, it missed measured formation enthalpies by 0.03 eV per atom and volumes by 1% on average. Its competing phases and elements may have used any of our builds. Put on one zero, their energies agreed within 0.13 meV per atom in nine of ten, but about one magnetic run in fifty ended in another state."}, "notes": ["A learned potential took the relaxation's first steps, and DFT finished it. No distortion of lower symmetry was looked for, except any that an order of spins or orbitals brings, so the crystal may be unstable against one.", "The hull is built from a list of measured and predicted phases of these elements, in the same method. Most of those were relaxed by a learned potential and then loosely by DFT, which in a few left the potential's cell as it was.", "The energies of the metals with a U, and of O₂, F₂ and Cl₂, each have a shift that is fitted to measured formation enthalpies.", "A label such as Ni1 counts that element's sites, in the structure's order.", "In our tests on oxides of divalent Mn or Ni, the gap in r²SCAN with a U was mostly too narrow, by up to 1.8 eV.", "r²SCAN+U can choose the wrong magnetic order, or give one to a crystal that really has none."], "caution": "Some of these results are doubtful; see the notes after them.", "structure": {"cell": {"a": 2.96, "b": 9.333, "c": 12.108}, "sites": [["Ni", "2a", 0, 0.2387, 0], ["Ni", "2a", 0, 0.2444, 0.2863], ["Ni", "2a", 0, 0.2414, 0.5656], ["Ni", "2b", 0.5, 0.0156, 0.3988], ["Ni", "2b", 0.5, 0.2343, 0.7875], ["Ge", "2b", 0.5, 0.4924, 0.1686], ["B", "2b", 0.5, 0.0268, 0.1446], ["B", "2b", 0.5, 0.4888, 0.422], ["O", "2a", 0, 0.1332, 0.859], ["O", "2a", 0, 0.152, 0.4275], ["O", "2a", 0, 0.3682, 0.1403], ["O", "2a", 0, 0.3789, 0.7019], ["O", "2b", 0.5, 0.0992, 0.0464], ["O", "2b", 0.5, 0.1046, 0.2408], ["O", "2b", 0.5, 0.1226, 0.6444], ["O", "2b", 0.5, 0.3668, 0.9236], ["O", "2b", 0.5, 0.4125, 0.3218], ["O", "2b", 0.5, 0.4145, 0.5227]], "relaxed_in": "r²SCAN+U (U = 2.4 eV on Ni)", "before_relaxation": {"source": "a calculated one from the Materials Project", "space_group": "Pmc2_1", "cell": {"a": 3.004, "b": 9.394, "c": 12.234}, "sites": [["Ni", "2a", 0, 0.2398, 0], ["Ni", "2a", 0, 0.2403, 0.2861], ["Ni", "2a", 0, 0.2415, 0.5638], ["Ni", "2b", 0.5, 0.0135, 0.3987], ["Ni", "2b", 0.5, 0.2364, 0.7875], ["Ge", "2b", 0.5, 0.491, 0.169], ["B", "2b", 0.5, 0.025, 0.1439], ["B", "2b", 0.5, 0.4844, 0.4222], ["O", "2a", 0, 0.1386, 0.8592], ["O", "2a", 0, 0.1479, 0.427], ["O", "2a", 0, 0.3658, 0.1402], ["O", "2a", 0, 0.3792, 0.7024], ["O", "2b", 0.5, 0.0994, 0.0468], ["O", "2b", 0.5, 0.1014, 0.2403], ["O", "2b", 0.5, 0.1247, 0.6434], ["O", "2b", 0.5, 0.3715, 0.924], ["O", "2b", 0.5, 0.4074, 0.3223], ["O", "2b", 0.5, 0.4099, 0.5226]]}}, "values": {"formation_energy_eV_per_atom": -1.731, "energy_above_hull_meV_per_atom": 48, "band_gap_eV": 0.84, "gap_is_direct": true, "least_direct_gap_eV": 0.84, "density_g_per_cm3": 5.44, "volume_Å3_per_atom": 9.29, "magnetic_order": "ferrimagnetic", "kind_of_order_is_decided_in_this_method": false, "net_moment_μB_per_formula_unit": 2.0, "dimensions_of_bonding": 3, "is_polar": true, "nearest_neighbours_Å": {"B–O": 1.35, "Ni–O": 1.87, "Ge–O": 1.91}, "neighbours": {"Ni1 and Ni2": "6 O at 1.91 to 2.20 Å [NiO₆ octahedron, uneven bonds, angles 77 to 98°]", "Ni3": "6 O at 1.87 to 2.25 Å [NiO₆ octahedron, uneven bonds, angles 75 to 100°]", "Ni4": "6 O (2 at 1.98, 1 at 2.08 and 3 at 2.09 Å) and 1 Ni at 2.69 Å [NiO₆ octahedron, angles 82 to 100°]", "Ni5": "6 O at 1.96 to 2.26 Å and 1 Ni at 2.69 Å [NiO₆ octahedron, uneven bonds, angles 82 to 98°]", "Ge": "6 O at 1.91 to 2.00 Å [GeO₆ octahedron, angles 80 to 102°]", "B1 and B2": "3 O at 1.35 to 1.41 Å", "O1": "5 Ni (2 at 1.96, 1 at 1.97 and 2 at 2.09 Å)", "O2": "4 Ni (1 at 1.87, 1 at 1.91 and 2 at 1.98 Å)", "O3": "2 Ge at 1.91 Å and 2 Ni at 2.09 and 2.11 Å", "O4": "2 Ge at 1.95 Å and 3 Ni (1 at 2.09 and 2 at 2.26 Å)", "O5, O6, O7 and O8": "1 B at 1.35 to 1.40 Å and 3 Ni at 2.02 to 2.12 Å", "O9 and O10": "1 B at 1.40 to 1.41 Å, 1 Ge at 1.97 to 2.00 Å and 2 Ni at 2.20 to 2.25 Å"}, "shortest_distances_of_other_pairs_Å": {"Ni–Ge": 2.93, "Ge–Ge": 2.96}, "lowest_mixture_of_other_formulas": [{"formula": "Ni3(BO3)2", "space_group": "Pnnm", "share_of_atoms": 0.611, "formation_energy_eV_per_atom": -1.901, "structure_is_from": "the Materials Project"}, {"formula": "Ni2GeO4", "space_group": "Fd-3m", "share_of_atoms": 0.389, "formation_energy_eV_per_atom": -1.587, "structure_is_from": "the Materials Project"}], "energy_above_that_mixture_meV_per_atom": 48}, "notes_on_the_results": {"notes": ["Through its 6 O, each Ni shares edges with 4 to 7 Ni and 0 to 2 Ge, and corners with 1 to 4 Ni (Ni–O–Ni 111 to 164°), 0 to 2 Ge and 2 to 4 B. Through its 6 O, Ge shares edges with 5 Ni and 2 Ge, and corners with 4 Ni and 2 B. Through its 3 O, B1 shares corners with 9 Ni. Through its 3 O, B2 shares corners with 7 Ni and 2 Ge.", "The formation energy is relative to Ni's fitted energy, diamond Ge, α-rhombohedral B and O₂'s fitted energy.", "No other structure of this formula was found to lie lower.", "The magnetic order is undecided, since the lowest states are too close to rank with confidence.", "Occupations of the d shells' natural orbitals, out of 1 for each spin, with U = 2.4 eV on Ni: Ni1, majority 1.00 × 4, 0.99 and minority 1.00 × 3, 0.17, 0.12; Ni2, majority 1.00 × 4, 0.99 and minority 1.00 × 3, 0.18, 0.12; Ni3, majority 1.00 × 4, 0.99 and minority 1.00 × 3, 0.18, 0.10; Ni4, majority 1.00 × 3, 0.99 × 2 and minority 1.00 × 3, 0.18, 0.13. Other sites are left out.", "The band gap is direct, at Γ. Both edges of the gap belong to the minority spin."]}, "run_times": {"relaxation_and_ground_state": ["The learned potential PET-OMat, first guess at the structure, which DFT may not use (36 atoms): 12 s on 4 vCPUs (AMD EPYC).", "r²SCAN+U single point, 6 runs (spin-polarised): from 46 s (36 atoms, 28 k-points) to 6.2 min (72 atoms, 56 k-points) on 4 vCPUs, summing to 16 min.", "r²SCAN+U search for the lowest filling of the orbitals (36 atoms, 10 k-points, spin-polarised, light settings): 4.8 min on 4 vCPUs (Intel Xeon Platinum 8488C).", "r²SCAN+U relaxation, 2 runs (36 atoms, 60 k-points, spin-polarised, 5 steps): 2.2 to 2.4 min each on 4 vCPUs.", "r²SCAN+U relaxation (72 atoms, 32 k-points, spin-polarised, 5 steps): 2.1 min on 16 vCPUs (AMD EPYC).", "r²SCAN+U single point (36 atoms, 60 k-points, light settings): 40 s on 4 vCPUs (AMD EPYC).", "r²SCAN+U single point, 73 runs (spin-polarised): from 21 s (36 atoms, 60 k-points, light settings) to 57 s (72 atoms, 45 k-points, light settings) on 16 vCPUs (AMD EPYC), summing to 38 min.", "r²SCAN+U relaxation (36 atoms, 60 k-points, spin-polarised, 5 steps): 32 s on 16 vCPUs (AMD EPYC).", "r²SCAN+U single point with band energies (36 atoms, 112 k-points, bands at 98 k-points, spin-polarised): 7 s on one H100 GPU.", "r²SCAN+U single point with band energies (36 atoms, 112 k-points, bands at 4 k-points, spin-polarised): 2.6 min on 4 vCPUs (Intel Xeon 6975P-C).", "Together these used 13 vCPU-hours and 7 s of an H100."]}}